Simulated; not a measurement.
{"formula": "K2Pt(IO3)6", "space_group": "R-3", "property": "relaxed structure and formation energy", "method": {"name": "r²SCAN", "program": "our DFT code", "known_error": "On oxides and halides in our tests, it missed measured formation enthalpies by 0.07 eV per atom and volumes by 1% on average. Its competing phases and elements may have used one too. Put on one zero, their energies agreed within 0.13 meV per atom in nine of ten, but about one magnetic run in fifty ended in another state."}, "notes": ["A learned potential took the relaxation's first steps, and DFT finished it. No distortion of lower symmetry was looked for, except any that an order of spins or orbitals brings, so the crystal may be unstable against one.", "The values with spin–orbit coupling rest on a further run, with no atom moved. All the others leave it out. In our tests on six compounds, our DFT code and VASP differed by 0.01 eV per atom on average in the coupling's effect on the formation energy.", "The hull is built from a list of measured and predicted phases of these elements, in the same method. Most of those were relaxed by a learned potential and then loosely by DFT, which in a few left the potential's cell as it was.", "In our tests the cohesive energies of 22 transition metals missed by 0.4 eV per atom on average, and a compound carries its elements' errors in proportion.", "A label such as O1 counts that element's sites, in the structure's order.", "The formation energy is relative to bcc K, fcc Pt, solid I₂ and O₂ molecules.", "Our list of phases has no other structure of this formula, so none was compared.", "In our tests on compounds of Rh, Ir, Pd, Pt or Au with oxygen or a halogen, the gap in r²SCAN was typically 30 to 50% narrower than HSE06's, which may itself be too wide.", "With spin–orbit coupling a gap in r²SCAN is usually too narrow, so it needn't be nearer the real one than the gap without."], "structure": {"cell": {"a": 11.241, "c": 11.403}, "sites": [["K", "6c", 0, 0, 0.3247], ["Pt", "3a", 0, 0, 0], ["I", "18f", 0.0182, 0.4093, 0.7749], ["O", "18f", 0.0536, 0.5716, 0.3607], ["O", "18f", 0.0744, 0.9121, 0.108], ["O", "18f", 0.0672, 0.5399, 0.119]], "relaxed_in": "r²SCAN", "before_relaxation": {"source": "a calculated one from the Materials Cloud three-dimensional crystals database, as copied in the data set Massive Atomic Diversity", "space_group": "R-3", "cell": {"a": 11.071, "c": 11.074}, "sites": [["K", "6c", 0, 0, 0.3244], ["Pt", "3a", 0, 0, 0], ["I", "18f", 0.0166, 0.3975, 0.7763], ["O", "18f", 0.0532, 0.5776, 0.373], ["O", "18f", 0.0734, 0.9097, 0.1096], ["O", "18f", 0.0745, 0.5424, 0.1155]]}}, "values": {"formation_energy_eV_per_atom": -0.596, "energy_above_hull_meV_per_atom": 0, "cohesive_energy_eV_per_atom": 3.04, "band_gap_eV": 2.93, "gap_is_direct": false, "least_direct_gap_eV": 2.94, "density_g_per_cm3": 5.28, "volume_Å3_per_atom": 15.41, "magnetic_order": "none", "formation_energy_with_spin_orbit_eV_per_atom": -0.586, "band_gap_with_spin_orbit_eV": 2.72, "least_direct_gap_with_spin_orbit_eV": 2.81, "dimensions_of_bonding": 3, "is_polar": false, "nearest_neighbours_Å": {"I–O": 1.81, "Pt–O": 2.0, "K–O": 2.78}, "neighbours": {"K": "9 O (3 at 2.78, 3 at 2.93 and 3 at 2.97 Å)", "Pt": "6 O at 2.00 Å [PtO₆ octahedron, angles 86 to 94°]", "I": "4 O (2 at 1.81, 1 at 1.91 and 1 at 2.48 Å) [IO₃ trigonal pyramid]", "O1": "1 I at 1.81 Å and 1 K at 2.78 Å", "O2": "1 I at 1.91 Å, 1 Pt at 2.00 Å (I–O–Pt 126°) and 1 K at 2.93 Å", "O3": "2 I at 1.81 and 2.48 Å (127° apart) and 1 K at 2.97 Å"}, "shortest_distances_of_other_pairs_Å": {"K–Pt": 3.7, "K–K": 4.0}, "lowest_mixture_of_other_formulas": [{"formula": "KI3O8", "space_group": "Pnc2", "share_of_atoms": 0.889, "formation_energy_eV_per_atom": -0.562, "structure_is_by_analogy": true}, {"formula": "PtO2", "space_group": "Pnnm", "share_of_atoms": 0.111, "formation_energy_eV_per_atom": -0.625, "structure_is_from": "the Materials Project"}], "energy_above_that_mixture_meV_per_atom": -27}, "notes_on_the_results": {"notes": ["Through its 6 O, Pt shares corners with 6 I. Through its 4 O, I shares corners with 1 Pt and 2 I (I–O–I 127°). That count leaves out K.", "The relaxed crystal is itself among the listed phases, one built by analogy with a form of K₂TiI₆O₁₈.", "No moments survive from a start with parallel spins.", "The band gap is indirect, from Γ to the zone-boundary point k = (0, 1, 0.5). The least direct gap lies at the zone-boundary point k = (0.5, 0, 0.5). Here k is in the reciprocal axes of the conventional cell."]}, "run_times": {"relaxation_and_ground_state": ["The learned potential PET-MAD, first guess at the structure, which DFT may not use (27 atoms): 22 s on 4 vCPUs (Intel Xeon).", "Our DFT code, r²SCAN single point, 2 runs (27 atoms, 3×3×3 k-mesh): 12 s and 19 s (spin-polarised) on 4 vCPUs (AMD EPYC).", "Our DFT code, r²SCAN single point (27 atoms, 5×5×5 k-mesh): 9 s on 16 vCPUs (AMD EPYC).", "Our DFT code, r²SCAN relaxation (27 atoms, 3×3×3 k-mesh, 9 steps): 11 s on 16 vCPUs (AMD EPYC).", "Our DFT code, r²SCAN single point with band energies, 2 runs (27 atoms, 3×3×3 k-mesh): 12 s (bands at 67 k-points) and 15 s (bands at 51 k-points) on 16 vCPUs (AMD EPYC).", "Our DFT code, r²SCAN+SOC single point with band energies, 2 runs (27 atoms, 3×3×3 k-mesh): 17 s (bands at 7 k-points) and 19 s (with a search for the band edges over many further k-points) on 16 vCPUs (AMD EPYC).", "Together these used 26 vCPU-minutes."]}}